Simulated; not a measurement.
{"molecule": "Ru(cod)(CO)3", "what": "How tricarbonyl(1,5-cyclooctadiene)ruthenium ionises, takes up an electron and breaks into ions, in the gas", "formula": "C11H12O3Ru", "ligands": {"cod": "1,5-cyclooctadiene", "CO": "carbonyl"}, "about": "Each species is calculated as one molecule in vacuum, in its lowest form found. Molecules are chosen to fill series, and some have never been made.", "series": ["The ions of Ru(CO)3L (L neutral), in the gas", "The ions of Ru(cod)(CO)ₙ, in the gas", "Ions by the loss of L from Ru(CO)3L (L neutral), in the gas", "Ions by the loss of cod from Ru(cod)(CO)ₙ, in the gas", "Ions by the loss of CO from Ru(CO)3L (L neutral), in the gas", "Ions by the loss of CO from Ru(cod)(CO)ₙ, in the gas"], "method": {"program": "PySCF 2.15.1, with density fitting. Our own code converges most of its orbitals, by direct minimisation, moves the atoms, and does some of its sums in a faster order.", "structures": "Relaxed in ωB97X-D3(BJ) and def2-TZVP (def2-SVP on C and H past 12 atoms), with core potentials beyond Kr, and with diffuse s and p functions for an anion. Differences of its forces gave the harmonic vibrations. Hirshfeld's charges and spins rest on spherical, spin-restricted Hartree–Fock atoms in their ground configurations, with fractional fillings.", "search": "A neutral's shapes, conformers and spins were searched with the learned potential OrbMol-v2, and then with DFT. Each ion was relaxed in its likely spins, first in def2-SVP, from the neutral's structure, from forms that the potential proposed and, with up to 8 atoms, from stretched and bent ones. It's the lowest form that any start reached, even if its bonds changed. Other isomers weren't searched for, and may lie lower. For Ru(cod)(CO)3⁻, a low form with other bonds that the search had passed over was then tried in ωB97M-V. Whatever its spin, such a further form is given only if, with the shared terms, it's over 0.05 eV below the first in ωB97M-V, and below it in another functional too.", "energies": "Differences of single points on those structures, with all electrons and scalar relativity (X2C), in x2c-TZVPPall with diffuse s, p and d functions (on H, x2c-TZVPall with a diffuse s). Each electronic state is the lowest found in ωB97X-D3(BJ), and the other methods start from it. Open shells are unrestricted, and so is a singlet where that was found to lower it. The main method is ωB97M-V, whose VV10 term is added after convergence, and B2GP-PLYP is a double hybrid. Each species has the spin that is lowest in ωB97M-V, unless all three other functionals put another lower. PBE0, and r²SCAN more so, tend to spread a hole or an extra electron too widely, which makes such ions too stable. An anion counts only if it holds its electron, in ωB97M-V and at its own structure, since the energy of one that doesn't depends on the basis.", "shared_terms": "Every method's value includes the same spin–orbit shift, from two-component X2C with Boettger's screening, in a split-valence basis, with 30% exact and 70% non-collinear Slater exchange, whose spin part is scaled where a transition metal's spin would otherwise change. In tests that scaling itself lowered a state by up to 0.14 eV (2% of an ionisation energy), and which states had it isn't recorded. The shift can also miss much of a degenerate level's lowering, which matters most in small radicals of heavy metals. Adiabatic values and thresholds are for 0 K, with the same unscaled zero-point energies. Vertical ones have none. An affinity is positive where the anion lies below the neutral.", "neutrals_whose_search_was_refined_in_PBE0-D3(BJ)_in_dft": ["Ru(cod)(CO)3", "Ru(CO)3", "cod", "Ru(cod)(CO)2", "CO"]}, "checks_against_measurements": ["On 24 measured vertical ionisation energies of transition metals' compounds (d⁰ and d¹⁰ halides and oxides, metallocenes and two carbonyls), ωB97M-V is off by a mean of 0.22 eV (2.3%), which passes the limit of 5% that was set beforehand, as do its trends. It had no case like this one, so this counts as unchecked.", "On 23 measured adiabatic ionisation energies of transition metals' compounds (small oxides, carbonyls, Cp compounds and three monofluorides), ωB97M-V is off by a mean of 0.22 eV (2.9%), which passes the limit of 5% that was set beforehand, as do its trends. It had no case like this one, so this counts as unchecked.", "On 36 measured adiabatic electron affinities of transition metals' compounds (mostly oxides and carbonyls, with only two halides), ωB97M-V is off by a mean of 0.20 eV (9.8%), which passes the limit of 12% that was set beforehand, as do its trends. It had no case like this one, so this counts as unchecked.", "On 14 measured vertical detachment energies (two thirds of them of metal halides' closed-shell anions), ωB97M-V is off by a mean of 0.13 eV (2.7%), but that is too few to judge. It gave no value for 1 more. Its mean signed error is -2.0%, and its largest is 0.22 eV. Its differences between related molecules are 17% off, and 5 of the 5 that are clearly not zero have the right sign. The other methods' mean errors are PBE0-D3(BJ) 11.1% on 14, r²SCAN-D4 15.0% on 14, B2GP-PLYP-D3(BJ) 5.4% on 14, CCSD(T) 1.2% on 14.", "On 16 measured thresholds of dissociative ionisation (of halomethanes, three hydrides and three carbonyls), ωB97M-V is off by a mean of 0.25 eV (2.1%), which passes the limit of 3% that was set beforehand, as do its trends. It had no case like this one, so this counts as unchecked.", "Vertical affinities and the other thresholds have no check of their own."], "check_of_the_search": "120 of these molecules, of up to 25 atoms, were drawn at random and calculated again from other starts, with twice the search. Of 63 main-group ones, 59 kept their ionisation energies and adiabatic affinity within 0.05 eV (about 0.5% of an ionisation energy), and in 1 a value changed by over 0.2 eV or only one search found the ion. Of 57 with a transition metal, 54 kept their ionisation energies and adiabatic affinity within 0.05 eV (about 0.5% of an ionisation energy), and in none a value changed by over 0.2 eV or only one search found the ion.", "check_in_a_second_code": "Psi4 1.11 repeated ωB97M-V's single points for 56 small molecules drawn at random, from its own first guess and with no search for the electronic state. Of 99 adiabatic ionisation energies and affinities, 88 agree within 0.02 eV (about 0.2% of an ionisation energy, or 1% of an affinity), and 9 differ by over 0.1 eV. In 8 of those Psi4's total energies are the higher, as they would be if it stopped in a higher state. The median difference is 0.3 meV. ", "doubts": ["Some of these results are doubtful; see the notes after them."], "ionisation": {"vertical_ionisation_energy": {"eV": {"ωB97M-V": 7.52, "PBE0-D3(BJ)": 7.55, "r²SCAN-D4": 7.58, "B2GP-PLYP-D3(BJ)": 7.85}, "agreement": "They agree on its sign, and span 0.33 eV (4% of ωB97M-V's).", "of_which_eV": {"spin–orbit": 0.0}}, "adiabatic_ionisation_energy": {"eV": {"ωB97M-V": 6.6, "PBE0-D3(BJ)": 6.71, "r²SCAN-D4": 6.78, "B2GP-PLYP-D3(BJ)": 7.01}, "agreement": "They agree on its sign, and span 0.41 eV (6% of ωB97M-V's).", "of_which_eV": {"zero-point": 0.01, "spin–orbit": 0.0}}, "the_ion's_relaxation_from_the_neutral's_structure_in_ωB97M-V_eV": -0.93, "the_orbital_that_is_emptied_in_ωB97M-V": {"percent_on": {"C 2p": 40, "Ru 4d": 37, "C 2s": 10, "O 2p": 5, "H 1s": 5}, "rms_radius_Å": 1.9, "without_that_electron_it_is_a": "doublet"}}, "attachment": {"adiabatic_electron_affinity": {"the_ion_is": "rearranged", "eV": {"ωB97M-V": 0.3, "PBE0-D3(BJ)": 0.52, "B2GP-PLYP-D3(BJ)": 0.5}, "of_which_eV": {"zero-point": 0.12, "spin–orbit": 0.0}}, "anion's_vertical_detachment_energy": {"the_ion_is": "rearranged", "eV": {"ωB97M-V": 1.54, "PBE0-D3(BJ)": 1.64, "r²SCAN-D4": 1.67, "B2GP-PLYP-D3(BJ)": 1.74}, "agreement": "They agree on its sign, and span 0.20 eV (13% of ωB97M-V's).", "of_which_eV": {"spin–orbit": 0.0}}, "the_extra_electron's_orbital_in_the_relaxed_anion_in_ωB97M-V": {"percent_on": {"Ru 4d": 39, "C 2p": 29, "C 2s": 13, "O 2p": 9, "beyond the free atoms' filled and partly filled shells": 8}, "rms_radius_Å": 2.0, "without_that_electron_it_is_a": "singlet"}, "notes": ["At the neutral's structure, Ru(cod)(CO)3⁻ isn't bound in these calculations, so no vertical affinity is given.", "Ru(cod)(CO)3⁻ has 1 stretched or broken Ru–C bond (3.33 Å).", "A spectrum is unlikely to show the adiabatic value, since that form is so unlike the neutral, and a barrier may lie between them.", "In ωB97M-V a doublet form of Ru(cod)(CO)3⁻ with the neutral's bonds lies 0.01 eV higher at 0 K, and gives an affinity of 0.29 eV.", "With its dipole of 3.0 D in ωB97M-V, the neutral may hold an electron very weakly at its own structure, farther out than these bases reach."]}, "breaking": {"a_threshold_is": "The least energy that an electron has to bring, for two parts at rest in their lowest forms. An ion can appear later than that, since no barrier or rate of breaking is calculated, and attachment happens only at the molecule's resonances, which aren't calculated either. A negative threshold means that the step gives out energy. To break a bond into neutrals or an ion pair, an electron usually has to excite the molecule first, which can take several eV more than the energy given. Only the breaks that are listed were calculated, and another, such as one within a ligand or the loss of H2 or HX, may need less.", "breaks": [{"parts": [{"species": "Ru(CO)3", "name": "tricarbonylruthenium", "spins": {"Ru(CO)3": "singlet", "Ru(CO)3⁺": "doublet", "Ru(CO)3⁻": "doublet"}, "in_ωB97M-V_eV": {"adiabatic ionisation energy": 7.16, "adiabatic electron affinity": 1.58}}, {"species": "cod", "name": "1,5-cyclooctadiene", "spins": {"cod": "singlet", "cod⁺": "doublet"}, "in_ωB97M-V_eV": {"adiabatic ionisation energy": 8.54}, "notes": ["No form of cod⁻ was found that holds its electron and lies less than 1 eV above cod, in ωB97X-D3(BJ) and without zero-point energy."]}], "thresholds": [{"bond dissociation energy at 0 K": "Ru(cod)(CO)3 → Ru(CO)3 + cod", "eV": {"ωB97M-V": 2.5, "PBE0-D3(BJ)": 2.49, "r²SCAN-D4": 2.52, "B2GP-PLYP-D3(BJ)": 2.73}, "agreement": "They agree on its sign, and span 0.24 eV (10% of ωB97M-V's).", "of_which_eV": {"zero-point": -0.1, "spin–orbit": 0.0}}, {"dissociative ionisation": "e⁻ + Ru(cod)(CO)3 → Ru(CO)3⁺ + cod + 2 e⁻", "eV": {"ωB97M-V": 9.66, "PBE0-D3(BJ)": 9.96, "r²SCAN-D4": 10.21, "B2GP-PLYP-D3(BJ)": 10.53}, "agreement": "They agree on its sign, and span 0.87 eV (9% of ωB97M-V's).", "of_which_eV": {"zero-point": -0.09, "spin–orbit": 0.0}, "dissociation_energy_of_Ru(cod)(CO)3⁺_into_these_in_ωB97M-V_eV": 3.06}, {"dissociative ionisation": "e⁻ + Ru(cod)(CO)3 → Ru(CO)3 + cod⁺ + 2 e⁻", "eV": {"ωB97M-V": 11.04, "PBE0-D3(BJ)": 10.83, "r²SCAN-D4": 10.76, "B2GP-PLYP-D3(BJ)": 11.26}, "agreement": "They agree on its sign, and span 0.50 eV (5% of ωB97M-V's).", "of_which_eV": {"zero-point": -0.16, "spin–orbit": 0.0}, "dissociation_energy_of_Ru(cod)(CO)3⁺_into_these_in_ωB97M-V_eV": 4.44}, {"dissociative attachment": "e⁻ + Ru(cod)(CO)3 → Ru(CO)3⁻ + cod", "eV": {"ωB97M-V": 0.92, "PBE0-D3(BJ)": 0.68, "r²SCAN-D4": 0.52, "B2GP-PLYP-D3(BJ)": 0.75}, "agreement": "They agree on its sign, and span 0.40 eV (43% of ωB97M-V's).", "of_which_eV": {"zero-point": -0.14, "spin–orbit": 0.0}, "dissociation_energy_of_Ru(cod)(CO)3⁻_into_these_in_ωB97M-V_eV": 1.22}, {"ion pair": "e⁻ + Ru(cod)(CO)3 → Ru(CO)3⁻ + cod⁺ + e⁻", "eV": {"ωB97M-V": 9.46, "PBE0-D3(BJ)": 9.02, "r²SCAN-D4": 8.76, "B2GP-PLYP-D3(BJ)": 9.27}, "agreement": "They agree on its sign, and span 0.70 eV (7% of ωB97M-V's).", "of_which_eV": {"zero-point": -0.2, "spin–orbit": 0.0}}]}, {"parts": [{"species": "Ru(cod)(CO)2", "name": "dicarbonyl(1,5-cyclooctadiene)ruthenium", "spins": {"Ru(cod)(CO)2": "singlet", "Ru(cod)(CO)2⁺": "doublet", "Ru(cod)(CO)2⁻": "doublet"}, "in_ωB97M-V_eV": {"adiabatic ionisation energy": 6.21, "adiabatic electron affinity": 1.06}}, {"species": "CO", "name": "carbon monoxide", "spins": {"CO": "singlet", "CO⁺": "doublet"}, "in_ωB97M-V_eV": {"adiabatic ionisation energy": 14.21}, "notes": ["No form of CO⁻ was found that holds its electron and lies less than 1 eV above CO, in ωB97X-D3(BJ) and without zero-point energy."]}], "thresholds": [{"bond dissociation energy at 0 K": "Ru(cod)(CO)3 → Ru(cod)(CO)2 + CO", "eV": {"ωB97M-V": 1.38, "PBE0-D3(BJ)": 1.53, "r²SCAN-D4": 1.53, "B2GP-PLYP-D3(BJ)": 1.48}, "agreement": "They agree on its sign, and span 0.15 eV (11% of ωB97M-V's).", "of_which_eV": {"zero-point": -0.12, "spin–orbit": 0.0}}, {"dissociative ionisation": "e⁻ + Ru(cod)(CO)3 → Ru(cod)(CO)2⁺ + CO + 2 e⁻", "eV": {"ωB97M-V": 7.59, "PBE0-D3(BJ)": 7.87, "r²SCAN-D4": 8.08, "B2GP-PLYP-D3(BJ)": 8.25}, "agreement": "They agree on its sign, and span 0.66 eV (9% of ωB97M-V's).", "of_which_eV": {"zero-point": -0.07, "spin–orbit": 0.0}, "dissociation_energy_of_Ru(cod)(CO)3⁺_into_these_in_ωB97M-V_eV": 0.99}, {"dissociative ionisation": "e⁻ + Ru(cod)(CO)3 → Ru(cod)(CO)2 + CO⁺ + 2 e⁻", "eV": {"ωB97M-V": 15.6, "PBE0-D3(BJ)": 15.51, "r²SCAN-D4": 15.37, "B2GP-PLYP-D3(BJ)": 15.51}, "agreement": "They agree on its sign, and span 0.23 eV (1% of ωB97M-V's).", "of_which_eV": {"zero-point": -0.11, "spin–orbit": 0.0}, "dissociation_energy_of_Ru(cod)(CO)3⁺_into_these_in_ωB97M-V_eV": 9.0}, {"dissociative attachment": "e⁻ + Ru(cod)(CO)3 → Ru(cod)(CO)2⁻ + CO", "eV": {"ωB97M-V": 0.32, "PBE0-D3(BJ)": 0.37, "r²SCAN-D4": 0.3, "B2GP-PLYP-D3(BJ)": 0.36}, "agreement": "They agree on its sign, and span 0.07 eV (22% of ωB97M-V's).", "of_which_eV": {"zero-point": -0.19, "spin–orbit": 0.0}, "dissociation_energy_of_Ru(cod)(CO)3⁻_into_these_in_ωB97M-V_eV": 0.62}, {"ion pair": "e⁻ + Ru(cod)(CO)3 → Ru(cod)(CO)2⁻ + CO⁺ + e⁻", "eV": {"ωB97M-V": 14.54, "PBE0-D3(BJ)": 14.35, "r²SCAN-D4": 14.13, "B2GP-PLYP-D3(BJ)": 14.39}, "agreement": "They agree on its sign, and span 0.41 eV (3% of ωB97M-V's).", "of_which_eV": {"zero-point": -0.19, "spin–orbit": 0.0}}]}], "notes": ["In ωB97M-V the lowest dissociative ionisation here is e⁻ + Ru(cod)(CO)3 → Ru(cod)(CO)2⁺ + CO + 2 e⁻, at 7.59 eV. It's the lowest in the other methods too.", "In ωB97M-V the lowest dissociative attachment here is e⁻ + Ru(cod)(CO)3 → Ru(cod)(CO)2⁻ + CO, at 0.32 eV. It's the lowest in the other methods too."]}, "structures": [{"species": "Ru(cod)(CO)3", "spin": "singlet", "in_ωB97X-D3(BJ)": {"parts": [{"part": "Ru", "count": 1, "Hirshfeld_charge_e": 0.27}, {"part": "cod", "count": 1, "distances_Å": {"Ru–C": [2.18, 2.182, 2.306, 2.318]}, "Hirshfeld_charge_e": -0.08}, {"part": "CO", "count": 1, "distances_Å": {"Ru–C": 1.887}, "Hirshfeld_charge_e": -0.02}, {"part": "CO", "count": 2, "distances_Å": {"Ru–C": 1.934}, "Hirshfeld_charge_e": -0.07}], "angles_degrees": {"C–Ru–C": [91, 93, 105], "C–Ru–cod": [115, 117, 130]}, "zero_point_energy_eV": 5.736, "atoms_Å": "Ru 0.000 0.000 0.000; C 1.482 -2.623 -0.914; C 0.594 -2.229 -2.101; C -0.624 -1.418 -1.708; C -1.454 -1.691 -0.630; C -1.323 -2.923 0.254; C -0.499 -2.673 1.520; C 0.587 -1.631 1.322; C 1.488 -1.583 0.208; H 1.182 -3.602 -0.507; H 2.512 -2.763 -1.276; H 0.265 -3.119 -2.671; H 1.184 -1.619 -2.802; H -1.044 -0.791 -2.501; H -2.447 -1.233 -0.662; H -2.334 -3.260 0.527; H -0.888 -3.738 -0.343; H -0.065 -3.621 1.895; H -1.168 -2.306 2.314; H 0.995 -1.275 2.276; H 2.482 -1.179 0.428; C 1.013 1.078 1.171; O 1.654 1.689 1.893; C 0.554 1.014 -1.552; O 0.905 1.616 -2.459; C -1.644 0.822 0.589; O -2.623 1.301 0.942"}}, {"species": "Ru(cod)(CO)3⁺", "spin": "doublet", "⟨S²⟩_in_ωB97M-V": 0.75, "starts_relaxed": {"by the learned potential": 28, "by DFT": 2}, "in_ωB97X-D3(BJ)": {"parts": [{"part": "Ru", "count": 1, "Hirshfeld_charge_e": 0.35, "Hirshfeld_spin": 0.58}, {"part": "cod", "count": 1, "distances_Å": {"Ru–C": [2.3, 2.323, 2.331, 2.336]}, "Hirshfeld_charge_e": 0.41, "Hirshfeld_spin": 0.21}, {"part": "CO", "count": 2, "distances_Å": {"Ru–C": 1.938}, "Hirshfeld_charge_e": 0.08, "Hirshfeld_spin": 0.07}, {"part": "CO", "count": 1, "distances_Å": {"Ru–C": 1.953}, "Hirshfeld_charge_e": 0.08, "Hirshfeld_spin": 0.06}], "angles_degrees": {"C–Ru–C": [91, 93, 94], "C–Ru–cod": [103, 131, 132]}, "zero_point_energy_eV": 5.744, "atoms_Å": "Ru 0.000 0.000 0.000; C 2.062 -2.316 -0.864; C 1.036 -2.200 -2.005; C -0.321 -1.676 -1.588; C -1.005 -2.046 -0.445; C -0.524 -3.089 0.552; C 0.252 -2.502 1.739; C 1.206 -1.384 1.386; C 1.955 -1.259 0.228; H 2.007 -3.306 -0.390; H 3.072 -2.253 -1.295; H 0.896 -3.183 -2.489; H 1.431 -1.541 -2.792; H -0.901 -1.193 -2.383; H -2.073 -1.801 -0.404; H -1.405 -3.622 0.938; H 0.074 -3.841 0.021; H 0.824 -3.296 2.255; H -0.457 -2.116 2.487; H 1.511 -0.765 2.238; H 2.763 -0.520 0.260; C 0.439 1.401 1.264; O 0.723 2.226 1.986; C 0.988 0.844 -1.458; O 1.559 1.350 -2.295; C -1.673 0.878 -0.435; O -2.645 1.380 -0.724"}}, {"species": "Ru(cod)(CO)3⁻", "spin": "doublet", "⟨S²⟩_in_ωB97M-V": 0.76, "starts_relaxed": {"by the learned potential": 24, "by DFT": 4}, "in_ωB97X-D3(BJ)": {"parts": [{"part": "Ru", "count": 1, "Hirshfeld_charge_e": 0.22, "Hirshfeld_spin": 0.52}, {"part": "cod", "count": 1, "distances_Å": {"Ru–C": [2.165, 2.175, 3.093, 3.33]}, "Hirshfeld_charge_e": -0.47, "Hirshfeld_spin": 0.15}, {"part": "CO", "count": 1, "distances_Å": {"Ru–C": 1.867}, "Hirshfeld_charge_e": -0.24, "Hirshfeld_spin": 0.09}, {"part": "CO", "count": 2, "distances_Å": {"Ru–C": 1.906}, "Hirshfeld_charge_e": -0.26, "Hirshfeld_spin": 0.12}], "angles_degrees": {"C–Ru–C": [98, 99, 107], "C–Ru–cod": [101, 106, 143]}, "zero_point_energy_eV": 5.616, "atoms_Å": "Ru 0.000 0.000 0.000; C 1.134 -2.829 -1.084; C 0.209 -2.505 -2.272; C -1.204 -2.056 -1.973; C -2.012 -2.465 -0.984; C -1.649 -3.437 0.104; C -1.032 -2.776 1.351; C 0.146 -1.823 1.158; C 1.133 -1.854 0.096; H 0.950 -3.860 -0.730; H 2.159 -2.852 -1.495; H 0.170 -3.381 -2.953; H 0.681 -1.696 -2.849; H -1.609 -1.308 -2.664; H -2.995 -1.984 -0.904; H -2.558 -3.979 0.420; H -0.964 -4.201 -0.291; H -0.723 -3.600 2.029; H -1.828 -2.231 1.888; H 0.567 -1.573 2.141; H 2.155 -1.649 0.437; C 1.072 1.089 1.074; O 1.704 1.825 1.717; C 0.415 0.808 -1.676; O 0.680 1.333 -2.681; C -1.707 0.665 0.521; O -2.735 1.071 0.882"}}], "notes_on_the_results": {"doubts": ["ωB97M-V lies 0.30 eV outside the other functionals' range for e⁻ + Ru(cod)(CO)3 → Ru(CO)3⁺ + cod + 2 e⁻, so the main value is unsure. In smaller compounds of transition metals where it did so, CCSD(T) usually lay towards the others."]}, "run_times": ["ωB97X-D3(BJ) relaxations of a neutral species, with its vibrations, and its single points in four functionals and with spin–orbit coupling, and its ions at that structure, its Hartree–Fock orbitals and its dipole in small fields, in PySCF, 2 runs (25 to 27 atoms): 2,350 to 2,958 s each on 16 vCPUs (AMD EPYC, Intel Xeon).", "search over the ions' shapes, conformers and spins, with the learned potential OrbMol-v2, 4 runs (7 to 27 atoms): 23 to 272 s each on 4 vCPUs (AMD EPYC).", "ωB97X-D3(BJ) relaxations of a cation, with its vibrations, and its single points in four functionals and with spin–orbit coupling, in PySCF, 2 runs (25 to 27 atoms): 3,062 to 4,096 s each on 16 vCPUs (AMD EPYC).", "ωB97X-D3(BJ) relaxations of an anion, with its vibrations, and its single points in four functionals and with spin–orbit coupling, in PySCF, 3 runs (25 to 27 atoms): 2,469 to 6,176 s each on 16 vCPUs (AMD EPYC).", "ωB97X-D3(BJ) relaxations of a neutral species, with its vibrations, and its single points in four functionals and with spin–orbit coupling, and its ions at that structure, its Hartree–Fock orbitals and its dipole in small fields, in PySCF, 2 runs (7 to 20 atoms): 596 to 839 s each on 8 vCPUs (AMD EPYC).", "ωB97X-D3(BJ) relaxations of a cation, with its vibrations, and its single points in four functionals and with spin–orbit coupling, in PySCF, 2 runs (7 to 20 atoms): 746 to 1,053 s each on 8 vCPUs (AMD EPYC).", "ωB97X-D3(BJ) relaxations of an anion, with its vibrations, and its single points in four functionals and with spin–orbit coupling, in PySCF (7 atoms): 928 s on 8 vCPUs (Intel Xeon).", "ωB97X-D3(BJ) relaxations of an anion, in PySCF (20 atoms): 167 s on 8 vCPUs (AMD EPYC).", "ωB97X-D3(BJ) relaxations of a neutral species, with its vibrations, and its single points in four functionals and with spin–orbit coupling, and its ions at that structure, its Hartree–Fock orbitals and its dipole in small fields, in PySCF (2 atoms): 21 s on 4 vCPUs (AMD EPYC).", "ωB97X-D3(BJ) relaxations of a cation, with its vibrations, and its single points in four functionals and with spin–orbit coupling, in PySCF (2 atoms): 26 s on 4 vCPUs (AMD EPYC).", "ωB97X-D3(BJ) relaxations of an anion, in PySCF (2 atoms): 14 s on 4 vCPUs (AMD EPYC)."]}